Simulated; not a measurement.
{"formula": "Al4Sb3As", "space_group": "P-43m", "property": "a dopant's or impurity's charge states, levels and formation energy", "of": {"defect": "Fe on Al's site"}, "series": ["Guests on Al's site in Al4Sb3As (P-43m)", "Fe on Al's site in different crystals"], "results": {"r²SCAN+rVV10": {"method": {"name": "r²SCAN+rVV10 supercell at one k-point, searched from several starting structures in PBEsol, corrected for its size, and set against HSE06's band edges, with the energies of the states that are stable or nearly so from a larger supercell of 96 atoms at four k-points", "program": "VASP 6.6.1 for the supercells and the alignment of the band edges, and our DFT code for the host's permittivities, gap in HSE06 and competing phases, with our own scripts for the search, the relaxations and the size correction", "known_error": "As it's run here, against 45 measured levels of 3d metals on a site (19 in Si or Ge), this method was 0.21 eV off on average, or 17% of the gap (101% at worst), and mostly too high, where guessing mid-gap is 24% off. Any that it didn't find in the gap (8) count as at its edge. That missed our pass mark, since it often mistook the change from one guest to another. As it's run here, 30 levels of 3d metals were 0.19 eV from measured ones on average, or 22% of their mean depth, and mostly too high. Any that it didn't find in the gap (1) count as at its edge. The tests of the method as it's run here weren't blind: the calculation, and our rules for which values count, were refined after results on those cases had been seen, though nothing was fitted to them. With earlier builds and no larger supercell, a blind test passed our mark on 28 levels of Ti to Cu, nearly all in tetrahedral semiconductors, whose depths were 0.18 eV from measured ones on average (21% of the mean depth), though both in gaps of over 3.5 eV were 0.8 eV too high. Formation energies were checked only for 8 interstitial 3d metals in Si, and were 0.43 eV (16%) from measured ones on average, and mostly too low.", "formation_energies": "They are VASP's, all raised by 0.03 eV, which is our DFT code's difference from it on single points at a charge of 0, each with its own elements. That is because VASP's PAW files here are lighter."}, "values": {"host_band_gap_in_HSE06_eV": 1.42, "stable_charges": [0, -1], "transition_levels": [{"charges": "0/-1", "above_valence_band_eV": 0.82, "below_conduction_band_eV": 0.6}], "formation_energy_with_fermi_level_at_valence_band_top_eV": {"+2": 2.04, "+1": 1.57, "0": 1.46, "-1": 2.28, "-2": 4.08}, "formation_energy_with_fermi_level_in_mid_gap_eV": 1.46, "growth_for_these_energies": {"favours_the_defect": "most", "chemical_potentials_from_elements_at_0_K_eV": {"Fe": -0.1, "Al": -0.48}, "in_equilibrium_with": ["the phases into which the crystal would decompose, in its place", "elemental Sb", "solid Fe₂Al from Alexandria", "solid AlSb from the Materials Project"]}, "unpaired_electrons": {"0": 5, "-1": 4}, "capture_of_a_carrier": {"check_of_the_relaxation_energy": {"method": "r²SCAN+rVV10 in VASP, on its own structures, corrected for each cell's size", "in_the_first_supercell_at_one_k_point_eV": 0.06, "in_96_atoms_with_four_k_points_eV": 0.07}, "charge_before": -1, "captures": "hole", "zero_phonon_line_eV": 0.82, "relaxation_energy_eV": 0.06, "mean_phonon_energy_meV": null, "huang_rhys_factor": null, "classical_barrier_to_nonradiative_capture_eV": null, "emission_peak_if_radiative_eV": 0.76, "emission_width_at_300_K_eV": 0.13}}, "bader_charges": {"method": "Bader's partition of r²SCAN+rVV10's density in our DFT code, on VASP's structures and spins, in units of e. They are usually much smaller than formal charges.", "by_the_cell's_charge": {"0": {"guest": 0.66, "atom_that_it_replaces": 1.91, "nearest_neighbours": [{"element": "Sb", "count": 3, "mean_charge": -1.53, "in_the_perfect_crystal": -1.87}, {"element": "As", "count": 1, "mean_charge": -1.78, "in_the_perfect_crystal": -2.03}]}, "−1": {"guest": 0.59, "atom_that_it_replaces": 1.91, "nearest_neighbours": [{"element": "Sb", "count": 3, "mean_charge": -1.64, "in_the_perfect_crystal": -1.87}, {"element": "As", "count": 1, "mean_charge": -1.85, "in_the_perfect_crystal": -2.03}]}}}, "second_code": {"method": "Our DFT code repeated the stable states in r²SCAN+rVV10 as single points on VASP's structures and spins, with its own PAW files and its own energies of the elements. It then searched each for a lower electronic state, with the spin free and the atoms held. The structures, the band edges, any change in a larger supercell and any hydrogen-like estimate are taken from the first calculation, so those aren't checked.", "levels_above_valence_band": {"(0/−1)": {"VASP_eV": 0.82, "dft_eV": 0.81, "difference_as_percent_of_the_gap": -0.6}}, "formation_energy_from_the_elements_in_mid_gap": {"VASP_eV": 1.81, "dft_eV": 1.83, "difference_as_percent": 1.5}, "search_by_charge": {"0": "It found no state more than 0.05 eV lower.", "−1": "It found no state more than 0.05 eV lower."}}}, "HSE06": {"method": {"name": "HSE06 supercell at one k-point, with the atoms relaxed from where r²SCAN+rVV10 left them after a search in PBEsol, and corrected for its size, with r²SCAN+rVV10's changes of energy in a larger supercell of 96 atoms at four k-points", "program": "Our DFT code, after the semilocal runs in VASP 6.6.1, with our own scripts for the search, the relaxations and the size correction", "known_error": "As it's run here, against 45 measured levels of 3d metals on a site (19 in Si or Ge), this method was 0.18 eV off on average, or 16% of the gap (101% at worst), where guessing mid-gap is 24% off. Any that it didn't find in the gap (7) count as at its edge. That missed our pass mark, since it often mistook the change from one guest to another. As it's run here, 30 levels of 3d metals were 0.18 eV from measured ones on average, or 21% of their mean depth. Any that it didn't find in the gap (5) count as at its edge. The tests of the method as it's run here weren't blind: the calculation, and our rules for which values count, were refined after results on those cases had been seen, though nothing was fitted to them."}, "values": {"host_band_gap_eV": 1.42, "stable_charges": [0, -1], "transition_levels": [{"charges": "0/-1", "above_valence_band_eV": 0.37, "below_conduction_band_eV": 1.05}], "capture_of_a_carrier": {"check_of_the_relaxation_energy": {"method": "r²SCAN+rVV10 in VASP, on its own structures, corrected for each cell's size", "in_the_first_supercell_at_one_k_point_eV": 0.08, "in_96_atoms_with_four_k_points_eV": 0.08}, "charge_before": 0, "captures": "electron", "zero_phonon_line_eV": 1.05, "relaxation_energy_eV": 0.09, "mean_phonon_energy_meV": null, "huang_rhys_factor": null, "classical_barrier_to_nonradiative_capture_eV": null, "emission_peak_if_radiative_eV": 0.96, "emission_width_at_300_K_eV": 0.16}}}, "DD-RSH-CAM": {"method": {"name": "DD-RSH-CAM supercell at one k-point, with the atoms relaxed from where r²SCAN+rVV10 left them after a search in PBEsol, and corrected for its size, with r²SCAN+rVV10's changes of energy in a larger supercell of 96 atoms at four k-points", "program": "Our DFT code, after the semilocal runs in VASP 6.6.1, with our own scripts for the search, the relaxations and the size correction", "known_error": "As it's run here, against 42 measured levels of 3d metals on a site (19 in Si or Ge), this method was 0.23 eV off on average, or 19% of the gap (89% at worst), where guessing mid-gap is 24% off. Any that it didn't find in the gap (7) count as at its edge. That missed our pass mark, since it often mistook the change from one guest to another. It gave no value for 3 more. As it's run here, 27 levels of 3d metals were 0.44 eV from measured ones on average, or 51% of their mean depth. We count that as a miss. Any that it didn't find in the gap (7) count as at its edge. It gave no value for 3 more, which may be the harder ones. The tests of the method as it's run here weren't blind: the calculation, and our rules for which values count, were refined after results on those cases had been seen, though nothing was fitted to them."}, "values": {"host_band_gap_eV": 1.47, "stable_charges": [0, -1], "transition_levels": [{"charges": "0/-1", "above_valence_band_eV": 0.22, "below_conduction_band_eV": 1.25}], "capture_of_a_carrier": {"check_of_the_relaxation_energy": {"method": "r²SCAN+rVV10 in VASP, on its own structures, corrected for each cell's size", "in_the_first_supercell_at_one_k_point_eV": 0.08, "in_96_atoms_with_four_k_points_eV": 0.08}, "charge_before": 0, "captures": "electron", "zero_phonon_line_eV": 1.25, "relaxation_energy_eV": 0.1, "mean_phonon_energy_meV": null, "huang_rhys_factor": null, "classical_barrier_to_nonradiative_capture_eV": null, "emission_peak_if_radiative_eV": 1.15, "emission_width_at_300_K_eV": 0.17}}}}, "agreement": "The functionals r²SCAN+rVV10, HSE06 and DD-RSH-CAM agree that this defect can turn negative (an acceptor level), and that it is stable at a charge of 0 and −1. A level counts here however deep it is, and needn't dope the crystal. The one level that can be compared is (0/−1): r²SCAN+rVV10, HSE06 and DD-RSH-CAM put it 58%, 26% and 15% of the way up their gaps, and differ by 43% of the gap. These results aren't independent: the hybrids start from r²SCAN+rVV10's structures and spins, or from each other's, and try no other charge, and r²SCAN+rVV10 takes HSE06's band edges.", "formation_energy_from_the_elements_in_mid_gap": {"about": "The guest comes from its element at 0 K, and any atom that it replaces returns to its own, so no compound limits their chemical potentials. The Fermi level is in the middle of HSE06's gap, and each method has its own lowest charge there. The elements have r²SCAN's structures and magnetic orders in each method, but for weak moments and moves worth under 0.05 eV, and any change that r²SCAN found in a larger supercell is added in each. Unless it's noted otherwise, the r²SCAN and rev-vdW-DF2 values are VASP's, shifted by our DFT code's difference from it on single points in r²SCAN. The HSE06 value comes from the same code and supercells as its levels, with no dispersion forces. The rev-vdW-DF2 value comes from single points in VASP on r²SCAN's structures and spins, at each charge within 0.5 eV of the lowest in r²SCAN. HSE06's and rev-vdW-DF2's formation energies haven't been checked against measurements. The charge in mid-gap is 0 in r²SCAN+rVV10, −1 in HSE06, 0 in rev-vdW-DF2. HSE06's value rests on elemental Fe, and a hybrid is poorly suited to a magnetic metal.", "r²SCAN+rVV10": {"program": "VASP, shifted towards our DFT code", "charge": 0, "energy_eV": 1.83}, "HSE06": {"program": "our DFT code", "charge": -1, "energy_eV": 1.13, "by_charge_with_fermi_level_at_valence_band_top_eV": {"0": 1.47, "−1": 1.84}}, "rev-vdW-DF2": {"program": "VASP, shifted towards our DFT code", "charge": 0, "energy_eV": 2.04}, "agreement": {"on_the_sign": "they agree", "spread_eV": 0.91, "spread_as_percent_of_the_mean_size": 55}}, "explaining_quantities": {"about": "These are for the first supercell, and the charges that came out stable, except those whose energy is only an estimate. Each functional relaxes from the last one's structure, and stops once it's predicted to gain under 8 meV more (16 in r²SCAN, after its first step), so distances may be a few hundredths of an Å off its own minimum, or still the last one's. One k-point can split bonds that should be equal, by as much as 6% for a soft centre in a narrow gap, and so a splitting of that size doesn't show a real distortion. A guest's move off its site may be false too. Orbitals are Kohn–Sham ones at the supercell's one k-point, which misses the band edges, and count from that functional's own valence-band top with no correction for the cell's charge, so they aren't transition levels. The nearest atoms needn't all be bonded.", "host_band_edges_on_r²SCAN+rVV10's_structure_with_the_mean_potentials_aligned": {"r²SCAN+rVV10": {"valence_band_top_eV": 0.0, "conduction_band_bottom_eV": 1.13}, "HSE06": {"valence_band_top_eV": -0.26, "conduction_band_bottom_eV": 1.17}}, "host_static_permittivity_in_r²SCAN_principal_values": [11.3, 11.3, 11.3], "r²SCAN+rVV10": {"moments_and_shares": "within VASP's atomic spheres", "nearest_atoms_of_the_replaced_atom_Å": {"As": [2.51], "Sb": [2.65, 2.65, 2.65]}, "by_charge": {"0": {"nearest_atoms_Å": {"As": [2.45], "Sb": [2.62, 2.62, 2.62]}, "guest_off_its_site_Å": 0.07, "largest_move_of_a_host_atom_Å": 0.07, "the_cell's_moment_μB": 5, "moment_on_the_guest_μB": 3.55, "highest_filled_orbital": {"eV": -0.31, "percent_on_the_guest": 16}, "lowest_empty_orbital": {"eV": 0.68, "percent_on_the_guest": 81}}, "-1": {"nearest_atoms_Å": {"As": [2.44], "Sb": [2.61, 2.62, 2.62]}, "guest_off_its_site_Å": 0.1, "largest_move_of_a_host_atom_Å": 0.09, "the_cell's_moment_μB": 4, "moment_on_the_guest_μB": 3.29, "highest_filled_orbital": {"eV": 0.33, "percent_on_the_guest": 90}, "lowest_empty_orbital": {"eV": 1.24, "percent_on_the_guest": 89}}}}, "HSE06": {"moments_and_shares": "Hirshfeld's and Voronoi's, in our DFT code", "nearest_atoms_of_the_replaced_atom_Å": {"As": [2.51], "Sb": [2.65, 2.65, 2.65]}, "by_charge": {"0": {"nearest_atoms_Å": {"As": [2.48], "Sb": [2.64, 2.65, 2.65]}, "guest_off_its_site_Å": 0.08, "largest_move_of_a_host_atom_Å": 0.05, "the_cell's_moment_μB": 5, "moment_on_the_guest_μB": 3.85, "highest_filled_orbital": {"eV": -0.42, "percent_on_the_guest": 7}, "lowest_empty_orbital": {"eV": 1.03, "percent_on_the_guest": 48}}, "-1": {"nearest_atoms_Å": {"As": [2.49], "Sb": [2.66, 2.66, 2.66]}, "guest_off_its_site_Å": 0.1, "largest_move_of_a_host_atom_Å": 0.08, "the_cell's_moment_μB": 4, "moment_on_the_guest_μB": 3.58, "highest_filled_orbital": {"eV": -0.18, "percent_on_the_guest": 11}, "lowest_empty_orbital": {"eV": 2.01, "percent_on_the_guest": 10}}}}, "DD-RSH-CAM": {"moments_and_shares": "Hirshfeld's and Voronoi's, in our DFT code", "nearest_atoms_of_the_replaced_atom_Å": {"As": [2.51], "Sb": [2.65, 2.65, 2.65]}, "by_charge": {"0": {"nearest_atoms_Å": {"As": [2.51], "Sb": [2.68, 2.68, 2.68]}, "guest_off_its_site_Å": 0.07, "largest_move_of_a_host_atom_Å": 0.07, "the_cell's_moment_μB": 5, "moment_on_the_guest_μB": 4.24, "highest_filled_orbital": {"eV": -0.47, "percent_on_the_guest": 4}, "lowest_empty_orbital": {"eV": 1.15, "percent_on_the_guest": 51}}, "-1": {"nearest_atoms_Å": {"As": [2.53], "Sb": [2.71, 2.71, 2.71]}, "guest_off_its_site_Å": 0.1, "largest_move_of_a_host_atom_Å": 0.12, "the_cell's_moment_μB": 4, "moment_on_the_guest_μB": 3.81, "highest_filled_orbital": {"eV": -0.23, "percent_on_the_guest": 9}, "lowest_empty_orbital": {"eV": 2.08, "percent_on_the_guest": 2}}}}}, "structure": {"host": {"relaxed_in": "r²SCAN+rVV10", "relaxed_by": "our DFT code", "cell": {"a": 6.035}, "sites": [["Al", "4e", 0.2401, 0.2401, 0.2401], ["Sb", "3c", 0, 0.5, 0.5], ["As", "1a", 0, 0, 0]], "starting_structure": "an ordered model of a disordered alloy, made by putting other elements into a structure from the Materials Project or the Crystallography Open Database and relaxing it with the learned potential PET-OMat"}, "defect_in_r²SCAN+rVV10": {"supercell_vectors_Å": [[-6.035, -6.035, 6.035], [-6.035, 6.035, 6.035], [-6.035, 0.0, -12.07]], "the_16_nearest_atoms_from_the_guest_by_charge_Å": {"0": [["As", -1.42, -1.42, -1.41], ["Sb", -1.35, 1.59, 1.59], ["Sb", 1.58, 1.59, -1.35], ["Sb", 1.58, -1.35, 1.59], ["Al", 0.03, -2.86, -2.85], ["Al", -2.86, 0.03, -2.85], ["Al", -2.86, -2.86, 0.04], ["Al", 0.03, -2.84, 3.17], ["Al", 3.17, -2.84, 0.04], ["Al", 3.17, 0.05, -2.84], ["Al", 0.04, 3.17, -2.83], ["Al", -2.84, 3.17, 0.05], ["Al", -2.85, 0.05, 3.17], ["Al", 3.18, 3.19, 0.05], ["Al", 0.05, 3.19, 3.19], ["Al", 3.19, 0.05, 3.19]], "-1": [["As", -1.41, -1.42, -1.4], ["Sb", 1.59, -1.34, 1.59], ["Sb", -1.31, 1.62, 1.59], ["Sb", 1.59, 1.62, -1.31], ["Al", -2.83, 0.03, -2.83], ["Al", 0.04, -2.85, -2.83], ["Al", -2.84, -2.85, 0.05], ["Al", 3.17, 0.09, -2.8], ["Al", -2.8, 0.1, 3.17], ["Al", 0.09, -2.82, 3.18], ["Al", 3.18, -2.82, 0.09], ["Al", 0.09, 3.2, -2.81], ["Al", -2.81, 3.2, 0.1], ["Al", 3.18, 0.04, 3.19], ["Al", 3.2, 3.21, 0.04], ["Al", 0.04, 3.21, 3.2]]}}}, "notes": {"on all the methods": ["Charges from +3 to −3 were calculated, in a supercell of 48 atoms whose images lie 10.5 Å apart. There, at one mean-value k-point, away from Γ, VASP relaxed 65 defect structures with PBEsol, and then, with r²SCAN+rVV10, the best at each charge that the defect held. A relaxation stops, often at its first step in the second functional, once it is predicted to gain under 4 meV more in the first or 8 meV in the second (16 after its first step), and that gain is counted. One that runs out of steps may have up to 50 meV left. The size correction (after Kumagai and Oba) uses a static permittivity of 11.3. Of the structures in PBEsol, 24 began from random distortions, at charges of +1, 0, −1 and −2. Where PBEsol left other forms near the best there, the lowest few were relaxed in r²SCAN+rVV10 too. That stage found no clearly lower state that is counted.", "Only the nearest neighbours are listed, so longer bonds may be left out.", "Every value leaves out spin–orbit coupling, which in r²SCAN+rVV10 narrows the host's gap by 0.18 eV (16%).", "The host was relaxed with its symmetry kept. On a coarser k-mesh that both codes took, VASP's gap with the supercell's PAW files differs from our DFT code's in HSE06 by +0.018 eV (+1.3%), and in DD-RSH-CAM by +0.088 eV (+6.0%). The conduction-band bottom is set by our DFT code's gap, so depths below it from VASP's cells would change by as much against VASP's own.", "DD-RSH-CAM's share of exact exchange comes from the electronic permittivity in r²SCAN, and wasn't made self-consistent. Fitted to the screening in the random-phase approximation on r²SCAN's bands, its inverse range is 1.16 Å⁻¹.", "The search can still miss a lower structure. In 91 settled defects of a random sample, twelve further random starting structures at each charge that they held lowered the least energy at some Fermi level by over 0.1 eV in 11, in r²SCAN's first supercell. The median of those falls was 0.4 eV (17% of the gap), and the largest 1.9 eV. Counting unstable charges too, 27 of 424 states fell by over 0.1 eV. This record's values include no such further random structures.", "To scale any error here, 0.1 eV is 7% of this crystal's gap in HSE06. The tests and other runs of ours that the methods' notes cite mostly used earlier builds of the programs."], "on r²SCAN+rVV10": ["Aligned by the mean electrostatic potential, HSE06's valence-band top lies 0.26 eV below r²SCAN+rVV10's, and its conduction-band bottom 0.04 eV above r²SCAN+rVV10's, whose gap is 1.13 eV with the supercell's settings. Unless it is said below, a deep level stays put while those edges move, so its depth changes by that edge's shift.", "With r²SCAN+rVV10, VASP also relaxed the states that are stable or nearly so in a larger supercell, of 96 atoms whose images lie 14.8 Å apart, and corrected them likewise. That changed their energies by −0.10 eV at 0 and −0.04 eV at −1. In that cell they and the perfect crystal were last relaxed with four k-points in place of one, which by itself changed their energies by up to 0.01 eV. One more state was run in that cell, but at a charge of +1, a carrier that was held in the first cell didn't stay localised there by our test, which can be too strict, so its energy is less sure. The results include those changes, while the structures and the relaxation that follows a capture are the first cell's. Any other charge takes the change of the nearest one that was repeated. Counting from the valence-band top, the first cell alone gave (0/−1) at 0.76 eV. A still larger cell might move the formation energy by up to as much again, either way.", "No positive state was found to be stable in the gap (though the crossing (+1/0) lies only 0.11 eV inside the valence band).", "At a charge of −1, with four unpaired electrons and 95% of the atoms' spin on one Fe, it has 1 As at 2.44 Å and 3 Sb at 2.62 Å, where Al had 1 As at 2.51 Å and 3 Sb at 2.65 Å. At a charge of 0, with five unpaired electrons and 88% of the atoms' spin on one Fe, it has 1 As at 2.45 Å and 3 Sb at 2.62 Å, where Al had 1 As at 2.51 Å and 3 Sb at 2.65 Å.", "These energies put the crystal 26 meV per atom above its competing phases of other formulas, which is within the functional's error, so it is taken as level with them, which narrows the chemical potentials' range or fixes them.", "At a charge of −1 the defect can capture a hole from the valence-band top, which frees 0.82 eV. The atoms then move, by 1.1 amu^½ Å in mass-weighted distance, and give 0.06 eV to phonons, so the emission peaks at 0.76 eV. Of that relaxation, 0.02 eV is the correction for the cell's size, mostly for the ions' polarisation beyond it. The motion and its forces are only those within the cell. They relax too little within the cell for the phonons' energy to be told from noise, but by a classical estimate the band is 0.13 eV wide at half its height at 300 K. As it came, that energy is 35 meV, for a Huang–Rhys factor of 1.7, which is only for information. The two states' parabolas cross 2.4 eV up, which is the classical barrier to capture without light. Any error in HSE06's gap passes into these energies. This isn't the light of a transition within Fe's own d or f shells, which wasn't calculated. With so little relaxation the barrier can't be told from noise either. In our tests of an earlier version of this method in GaN, emission peaks were 0.15 to 0.9 eV too low, or 4 to 26% of its gap.", "Where Fe has a partly filled d or f shell, its levels are less sure, since r²SCAN misplaces such a shell.", "The chemical potentials rest on energies at 0 K in r²SCAN+rVV10, by our DFT code, of the elements, the host and any competing phases, each relaxed within its symmetry and searched for lower magnetic states in small cells. Those phases were picked from lists of known and predicted crystals by earlier calculations and learned potentials' estimates, so one may have been missed. Unmeasured cells that seem to be only the host with a little of the guest weren't counted.", "The potentials depend on a compound of which our lists have no measured structure. If it isn't really so stable, the defect would usually cost less."], "on HSE06": ["Our DFT code then relaxed the perfect cell and five of the defect's structures in HSE06, on the same lattice but without dispersion forces. The perfect cell's atoms moved by up to 0.01 Å, which gained 0.00 eV, and the defect's structures were given the same moves beforehand. The valence-band top and the gap of 1.42 eV are HSE06's by our DFT code for the crystal's own cell, whose atoms were relaxed likewise, but on a k-mesh and with its symmetry kept. That hardly changed the gap.", "At each structure's end our DFT code searched for a lower electronic state, with the net spin free. The atoms were held in that search, so it can miss a state that is lower only once they have moved. For the states that count it found none more than 0.03 eV lower.", "With r²SCAN+rVV10, VASP also relaxed the states that are stable or nearly so in a larger supercell, of 96 atoms whose images lie 14.8 Å apart, and corrected them likewise. That changed their energies by −0.10 eV at 0 and −0.04 eV at −1. In that cell they and the perfect crystal were last relaxed with four k-points in place of one, which by itself changed their energies by up to 0.01 eV. One more state was run in that cell, but at a charge of +1, a carrier that was held in the first cell didn't stay localised there by our test, which can be too strict, so its energy is less sure. HSE06 wasn't run in that cell, and its energies at those charges are given the same changes. Any other charge takes the change of the nearest one that was repeated.", "As the Fermi level rises through the gap, the defect's charge goes from 0 to −1. (0/−1) lies 0.37 eV above the valence-band top and 1.05 eV below the conduction-band bottom. No positive state was found to be stable in the gap (though the crossing (+1/0) lies only 0.36 eV inside the valence band).", "Counting from the valence-band top, the study from r²SCAN+rVV10's energies, in the same gap, has (0/−1) at 0.82 eV.", "At a charge of −1, with four unpaired electrons and 90% of the atoms' spin on one Fe, it has 1 As at 2.49 Å and 3 Sb at 2.66 Å, where Al had 1 As at 2.52 Å and 3 Sb at 2.65 Å. At a charge of 0, with five unpaired electrons and 77% of the atoms' spin on one Fe, it has 1 As at 2.48 Å and 3 Sb at 2.65 Å, where Al had 1 As at 2.52 Å and 3 Sb at 2.65 Å.", "The defect's own relaxation in HSE06 gained 0.06 eV at +2, 0.03 eV at +1, 0.01 eV at 0, 0.03 eV at −1 and 0.03 eV at −2.", "At a charge of 0 the defect can capture an electron from the conduction-band bottom, which frees 1.05 eV. The atoms then move, by 1.2 amu^½ Å in mass-weighted distance, and give 0.09 eV to phonons, so the emission peaks at 0.96 eV. Of that relaxation, 0.03 eV is the correction for the cell's size, mostly for the ions' polarisation beyond it. The motion and its forces are only those within the cell. They relax too little within the cell for the phonons' energy to be told from noise, but by a classical estimate the band is 0.16 eV wide at half its height at 300 K. As it came, that energy is 35 meV, for a Huang–Rhys factor of 2.6, which is only for information. The two states' parabolas cross 2.6 eV up, which is the classical barrier to capture without light. Any error in HSE06's gap passes into these energies. This isn't the light of a transition within Fe's own d or f shells, which wasn't calculated. With so little relaxation the barrier can't be told from noise either. This hybrid's light, as it's calculated here, wasn't checked against measurement.", "Where Fe has a partly filled d or f shell, its levels are less sure, since its starting structures and spins come from semilocal functionals, and a hybrid too can misplace such a shell."], "on DD-RSH-CAM": ["Our DFT code then relaxed the perfect cell and five of the defect's structures in DD-RSH-CAM, on the same lattice but without dispersion forces. The perfect cell's atoms hardly moved. The valence-band top and the gap of 1.47 eV are DD-RSH-CAM's by our DFT code for the crystal's own cell, whose atoms were relaxed likewise, but on a k-mesh and with its symmetry kept. That hardly changed the gap. DD-RSH-CAM's share of exact exchange falls from 100% at short range to 10% at long range, which is the inverse of the crystal's electronic permittivity, and is half way between at 0.4 Å.", "At each structure's end our DFT code searched for a lower electronic state, with the net spin free. The atoms were held in that search, so it can miss a state that is lower only once they have moved. For the states that count it found none more than 0.03 eV lower.", "With r²SCAN+rVV10, VASP also relaxed the states that are stable or nearly so in a larger supercell, of 96 atoms whose images lie 14.8 Å apart, and corrected them likewise. That changed their energies by −0.10 eV at 0 and −0.04 eV at −1. In that cell they and the perfect crystal were last relaxed with four k-points in place of one, which by itself changed their energies by up to 0.01 eV. One more state was run in that cell, but at a charge of +1, a carrier that was held in the first cell didn't stay localised there by our test, which can be too strict, so its energy is less sure. DD-RSH-CAM wasn't run in that cell, and its energies at those charges are given the same changes. Any other charge takes the change of the nearest one that was repeated.", "As the Fermi level rises through the gap, the defect's charge goes from 0 to −1. (0/−1) lies 0.22 eV above the valence-band top and 1.25 eV below the conduction-band bottom. No positive state was found to be stable in the gap (though the crossing (+1/0) lies only 0.35 eV inside the valence band).", "Counting from the valence-band top, the study from r²SCAN+rVV10's energies, in HSE06's gap of 1.4 eV, has (0/−1) at 0.82 eV. That puts (0/−1) 0.60 eV below HSE06's conduction-band bottom.", "At a charge of −1, with four unpaired electrons and 95% of the atoms' spin on one Fe, it has 1 As at 2.53 Å and 3 Sb at 2.71 Å, where Al had 1 As at 2.51 Å and 3 Sb at 2.65 Å. At a charge of 0, with five unpaired electrons and 85% of the atoms' spin on one Fe, it has 1 As at 2.51 Å and 3 Sb at 2.68 Å, where Al had 1 As at 2.51 Å and 3 Sb at 2.65 Å.", "In DD-RSH-CAM some of the charge is in a band at a charge of +2 and −2, so those are left out.", "The defect's own relaxation in DD-RSH-CAM gained 0.12 eV at +1, 0.05 eV at 0 and 0.13 eV at −1.", "At a charge of 0 the defect can capture an electron from the conduction-band bottom, which frees 1.25 eV. The atoms then move, by 1.3 amu^½ Å in mass-weighted distance, and give 0.10 eV to phonons, so the emission peaks at 1.15 eV. Of that relaxation, 0.03 eV is the correction for the cell's size, mostly for the ions' polarisation beyond it. The motion and its forces are only those within the cell. They relax too little within the cell for the phonons' energy to be told from noise, but by a classical estimate the band is 0.17 eV wide at half its height at 300 K. As it came, that energy is 34 meV, for a Huang–Rhys factor of 2.9, which is only for information. The two states' parabolas cross 3.3 eV up, which is the classical barrier to capture without light. Any error in DD-RSH-CAM's gap passes into these energies. This isn't the light of a transition within Fe's own d or f shells, which wasn't calculated. With so little relaxation the barrier can't be told from noise either. This hybrid's light, as it's calculated here, wasn't checked against measurement.", "Where Fe has a partly filled d or f shell, its levels are less sure, since its starting structures and spins come from semilocal functionals, and a hybrid too can misplace such a shell."]}, "run_times": ["HSE06 single point, with a search for lower states, in our DFT code, 2 runs (48 atoms): 426 to 458 s each on 8 vCPUs (AMD EPYC, Intel Xeon).", "HSE06 relaxation, with a search for lower states, in our DFT code, 6 runs (48 atoms): 171 to 1,633 s each on 8 vCPUs (AMD EPYC, Intel Xeon).", "HSE06 band edges of the host in our DFT code, 2 runs (8 atoms): 25 to 30 s each on 16 vCPUs (Intel Xeon).", "HSE06 relaxation of the host's own cell in our DFT code (8 atoms): 12 s on 8 vCPUs (Intel Xeon).", "DD-RSH-CAM single point, with a search for lower states, in our DFT code, 2 runs (48 atoms): 364 to 1,763 s each on 8 vCPUs (Intel Xeon).", "DD-RSH-CAM relaxation, with a search for lower states, in our DFT code, 6 runs (48 atoms): 224 to 7,164 s each on 8 vCPUs (AMD EPYC, Intel Xeon).", "DD-RSH-CAM band edges of the host in our DFT code, 2 runs (8 atoms): 16 to 66 s each on 16 vCPUs (AMD EPYC, Intel Xeon).", "DD-RSH-CAM relaxation of the host's own cell in our DFT code (8 atoms): 22 s on 8 vCPUs (Intel Xeon).", "HSE06 single point of a reference in our DFT code, 2 runs (1 atoms): 7 to 43 s each on 8 vCPUs (AMD EPYC).", "r²SCAN+rVV10 single point, with a search for lower states, in our DFT code, 3 runs (48 atoms): 71 to 196 s each on 8 vCPUs (Intel Xeon).", "r²SCAN+rVV10 single point of a reference in our DFT code, 2 runs (1 atoms): 3 to 4 s each on 8 vCPUs (AMD EPYC)."]}